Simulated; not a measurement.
{"formula": "ScFeB4", "space_group": "Pbam", "property": "vacancy", "of": {"defect": "Fe vacancy", "charge": 0}, "method": {"name": "r²SCAN supercell, relaxed in a fixed cell", "program": "dft", "known_error": "In 25 pure metals the vacancy's energy was 0.3 eV from the measured one on average and up to 1.1 eV off; no alloy or metallic compound was checked, and of magnetic compounds only two oxides, whose O vacancies were 0.3 and 0.9 eV too high."}, "structure": {"cell": {"a": 5.748, "b": 11.096, "c": 3.22}, "sites": [["Sc", "4g", 0.1286, 0.1499, 0], ["Fe", "4g", 0.1345, 0.4108, 0], ["B", "4h", 0.0226, 0.6932, 0.5], ["B", "4h", 0.1136, 0.5477, 0.5], ["B", "4h", 0.1356, 0.969, 0.5], ["B", "4h", 0.2118, 0.8148, 0.5]], "relaxed_in": "r²SCAN", "starting_structure": "a calculated one from the Materials Project"}, "values": {"formation_energy_with_its_atom_put_in_its_element_eV": null, "element_as": null, "change_of_net_moment_muB": null}, "ground_state": {"method": "r²SCAN", "program": "dft", "energy_above_hull_meV_per_atom": 0, "magnetic_order": "none"}, "notes_on_the_results": {"notes": ["Its energy isn't settled. It changes the moments of atoms over 5.0 Å away by up to 0.9 μB, so either its own holes or electrons have settled far from it, or the whole supercell has turned magnetic. In a supercell of 96 atoms that repeats every 8.6 Å, the calculation gave 2.47 eV for the vacancy, against ferromagnetic bcc Fe (space group Im-3m). The cell's net moment changed by 0.58 μB. A lone vacancy's energy in this crystal may be very different, so nothing here counts as a value. A learned potential (PET-OMat) gave DFT its first guess."]}, "run_times": {"this_property": ["The learned potential PET-OMat, relaxations of a supercell with a vacancy (95 atoms, 1 defect position): 39 s on 16 vCPUs (AMD EPYC).", "r²SCAN relaxation in a fixed cell, 3 runs (32 k-points): from 58 s (95 atoms, 4 steps) to 6.1 min (95 atoms, spin-polarised, 6 steps) on 16 vCPUs (AMD EPYC), summing to 8.2 min.", "r²SCAN single point, 5 runs: from 16 s (24 atoms, 768 k-points) to 14 min (95 atoms, 192 k-points, spin-polarised) on 16 vCPUs (AMD EPYC), summing to 25 min.", "r²SCAN single point (24 atoms, 128 k-points): 16 s on 4 vCPUs (AMD EPYC).", "Together these used 8.9 vCPU-hours.", "Its runs, timed or not, include those on the perfect crystal, but not any shared ones behind its element's energy."]}}